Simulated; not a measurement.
{"formula": "C3H8ClNO4", "space_group": "P2_1/c", "property": "Bader charges", "method": {"name": "r²SCAN+rVV10, with Bader's analysis of the density", "program": "our DFT code", "known_error": "In our tests on over 100 crystals, our DFT code's and VASP's mean charges of an element differed by 0.01 e in the median, and by about 0.3 e at most, in perchlorates, where our DFT code's match a calculation with all the electrons."}, "notes": ["Sites are numbered by element in the order of the structure's list, and are given only where an element's atoms differ by 0.05 e or more.", "A Bader charge is not an oxidation state: in a salt it's usually smaller, and in an alloy it also counts how the atoms share the space.", "Our own script averages the atoms' charges, and gives any maximum of the density on a bond between two like atoms of a non-metal or metalloid to those atoms.", "The remaining notes are on the crystal's structure and ground state.", "In a crystal of molecules, the gap in r²SCAN+rVV10 was typically 35 to 45% narrower than by G₀W₀ in our tests."], "structure": {"cell": {"a": 8.019, "b": 7.972, "c": 9.528, "beta": 100.31}, "sites": [["C", "4e", 0.0776, 0.227, 0.3168], ["C", "4e", 0.1158, 0.1602, 0.6996], ["C", "4e", 0.1473, 0.1558, 0.1947], ["H", "4e", 0.0532, 0.6992, 0.1784], ["H", "4e", 0.0115, 0.1108, 0.6228], ["H", "4e", 0.0678, 0.0786, 0.1169], ["H", "4e", 0.1622, 0.2335, 0.4187], ["H", "4e", 0.2245, 0.0778, 0.7244], ["H", "4e", 0.334, 0.5251, 0.7513], ["H", "4e", 0.3763, 0.1105, 0.1298], ["H", "4e", 0.3967, 0.1692, 0.2998], ["O", "4e", 0.2233, 0.6363, 0.495], ["O", "4e", 0.3228, 0.5828, 0.0183], ["O", "4e", 0.3541, 0.7434, 0.8154], ["O", "4e", 0.4816, 0.1906, 0.9597], ["N", "4e", 0.3249, 0.099, 0.2205], ["Cl", "4e", 0.3523, 0.7514, 0.4682]], "relaxed_in": "r²SCAN+rVV10", "starting_structure": "a measured one from the Crystallography Open Database"}, "values": {"mean_charges_e": {"C": 0.04, "H": 0.24, "O": -1.05, "N": -1.14, "Cl": 3.3}, "charges_of_unlike_sites_e": {"C1": -0.06, "C2": -0.06, "C3": 0.24, "H1": 0.09, "H2": 0.07, "H3": 0.11, "H4": 0.07, "H5": 0.08, "H6": 0.51, "H7": 0.49, "H8": 0.5}, "mean_basin_volumes_Å3": {"C": 9.8, "H": 4.7, "O": 16.2, "N": 12.4, "Cl": 5.4}}, "ground_state": {"method": "r²SCAN+rVV10", "program": "our DFT code", "energy_above_hull_meV_per_atom": 662, "magnetic_order": "none"}, "notes_on_the_results": {"notes": ["The remaining notes are on the crystal's structure and ground state.", "Its volume ends 9% smaller than in the measured structure from which it began. The calculation leaves out thermal and zero-point expansion."]}, "run_times": {"this_property": ["Our DFT code, r²SCAN+rVV10 single point with Bader charges (68 atoms, 60 k-points): 39 s on 16 vCPUs (Intel Xeon)."]}}